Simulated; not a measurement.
{"film": "amorphous InGaZnO₄", "defect": "one added H", "method": "Plane-wave PAW DFT in VASP 6.6.1, with the potentials In_d, Ga_d_GW, Zn, O and H, at 450 eV, in a periodic amorphous cell of about 72 metal atoms, made self-consistent at the one k-point (¼, ¼, ¼). Each run begins with a rough one in PBEsol, which in a charged cell gives a BRMIX warning, as it starts from neutral atoms. Every run is a single point at a structure that r²SCAN relaxed in our DFT code, in a cell that a learned potential had quenched. A defect's structure is a minimum from a search about one site. It needn't be the lowest there, nor its charge the stable one. The cell has one defect for about 100 O, and a uniform background cancels any charge. Its O are matched to the perfect film's by the least movement, which also names any vacant site, and a distance from the defect is from the nearest of that site and its H. r²SCAN and LAK are meta-GGAs, and HSE06 is a screened hybrid. A quadrupole coupling, as NMR sees it, is C_Q = eQV_zz/h, where V_zz is the largest principal value in size of the electric field gradient at the nucleus, with the atoms at rest and no spin. η is that tensor's asymmetry, from 0 to 1, and near 1 the sign of C_Q means little. Q is 2.85783 for ²H, −25.58 for ¹⁷O, 772 for ¹¹⁵In, 107 for ⁷¹Ga and 122 for ⁶⁷Zn, in mb (Pyykkö, Mol. Phys. 116, 1328, 2018), the last good to 8%. The cores are frozen, so their polarisation is left out. The atoms described are any H, any hydroxyl's O, the nearest metal to any H on metal and, where electrons are trapped, the nearby metal or pair of metals whose spheres gain most s electrons in r²SCAN. Beside an H, those must also match the metals that hold the electrons in our DFT code. If that leaves no O or no metal, the most changed one is added, which is that within 4 Å whose 1s level the defect moves most, up or down. In, Ga and Zn count as bonded to O within 2.65, 2.35 and 2.5 Å, and to H within 2.45, 2.2 and 2.25, and H to O within 1.3.", "film's_making": "The film is modelled by 8 cubic, periodic and stoichiometric cells of 168 atoms, with no surface and no hydrogen of their own. A learned potential cooled each from a melt, at 10 K/ps from 1,900 to 700 K, at no pressure. r²SCAN relaxed the cells to zero pressure, though a cube keeps a shear stress of about 1 GPa, and aged them: it put a vacancy (neutral, and +2) or a proton at each O, or a hydride beside each metal atom, relaxed, undid that and relaxed again, and kept any form that was over 0.04 eV lower with no O–O or metal–metal bond. A wider search can still find lower ones. A sputtered or ALD film isn't made so, and its structure may differ.", "known_errors": "Against PySCF's r²SCAN with all electrons in 11 small molecules, the gradients at In, Ga and Zn were on average 10 to 12% too small with the usual potentials, and 2 to 4% with semicore ones, which free the next s and p shells. With either they were about 4% too small at O, and 3% too large at H. In four cells of amorphous InGaZnO₄, semicore potentials raised In's by 10%, Ga's by 9% and Zn's by 4%. No value here is corrected for that. In five defects' cells with the usual potentials, a cutoff of 600 eV or four k-points moved an element's in r²SCAN by under 1% on average. No larger cell was tried, and no second code has repeated a film.", "lab_check": "Against seven measured couplings of Zn, Ga and O in crystalline oxides and hydroxides, r²SCAN's median miss was 20%, which misses our bar of 15%, LAK's 20% and HSE06's 18%. r²SCAN's were 20 to 26% too small at three Ga, 43% at the one Zn, and up to 17% too large at three O. With semicore potentials, which we tried afterwards, its median miss was 18%. We found none at In or H, or in a film.", "series": "Quadrupole couplings: added H atoms in amorphous InGaZnO₄", "cell": {"name": "cell 3, site 109", "atoms_with_no_defect": "In24 Ga24 Zn24 O96", "side_Å": 12.92, "film's_density_g/cm³": 5.84}, "charge": "+1", "hydrogen_is": "a hydroxyl", "atoms_within_4_Å_of_the_defect_or_described_below,_by_their_numbers_in_this_cell,_xyz_in_Å": "H 168: 0.00 0.00 0.00; O 152: -0.42 0.86 -0.20; O 121: 0.33 -2.26 -0.40; Ga 26: 0.13 2.15 1.06; O 117: 2.21 -0.37 0.91; O 88: 1.31 -0.27 -2.10; Zn 50: -2.34 0.34 -0.85; O 89: -2.37 -0.77 0.96; Zn 70: 0.24 1.40 -2.28; Zn 55: 2.59 0.85 -0.51; O 154: 0.09 -1.58 2.49; Ga 47: 2.03 -2.13 0.39; Zn 54: -1.42 -0.26 2.61; O 162: -0.21 1.30 2.68; Ga 37: 0.49 -1.97 -2.21; In 22: -1.31 -2.74 0.86; O 119: 1.87 2.54 0.62; In 14: 1.56 -0.08 2.84; O 109: -1.54 0.70 -2.78; O 146: -0.56 3.19 -1.80; O 123: -0.96 3.61 1.10", "about_this_form": ["A wider search in r²SCAN has since found a lower form at this site and charge."], "nuclei": [{"nucleus": "²H of atom 168", "is": "a hydroxyl's H", "neighbours_(and_how_many_O_each_metal_has)": "nearest O at 0.974 and 2.32 Å; its O has Ga at 1.88 Å (4 O), Zn at 2.09 Å (5 O), Zn at 2.25 Å (5 O)", "C_Q_MHz": {"r²SCAN": 0.272, "LAK": 0.272, "HSE06": 0.273}, "η": {"r²SCAN": 0.05, "LAK": 0.05, "HSE06": 0.05}}, {"nucleus": "¹⁷O of atom 152", "is": "a hydroxyl's O", "neighbours_(and_how_many_O_each_metal_has)": "Ga at 1.88 Å (4 O), Zn at 2.09 Å (5 O), Zn at 2.25 Å (5 O); H at 0.974 Å", "from_the_defect_Å": 0.97, "in_the_perfect_film": "Ga at 1.79 Å (4 O), Zn at 1.90 Å (5 O), Zn at 2.05 Å (5 O)", "moved_from_there_Å": 0.1, "in_the_perfect_film_in_r²SCAN": {"C_Q_MHz": 4.44, "η": 0.93}, "C_Q_MHz": {"r²SCAN": -6.09, "LAK": -6.43, "HSE06": -6.1}, "η": {"r²SCAN": 0.87, "LAK": 0.79, "HSE06": 0.89}}, {"nucleus": "⁷¹Ga of atom 26", "is": "the most changed metal within 4 Å", "neighbours": "O at 1.83, 1.83, 1.87 and 1.88 Å; nearest metal Ga at 2.96 Å", "from_the_defect_Å": 2.4, "in_the_perfect_film": "O at 1.79, 1.86, 1.86 and 1.90 Å; nearest metal Ga at 2.95 Å", "moved_from_there_Å": 0.14, "in_the_perfect_film_in_r²SCAN": {"C_Q_MHz": -14.1, "η": 0.77}, "C_Q_MHz": {"r²SCAN": 14.6, "LAK": 14.6, "HSE06": 15.0}, "η": {"r²SCAN": 0.61, "LAK": 0.63, "HSE06": 0.64}}], "other_atoms_within_4_Å": {"columns": "the atom (and its neighbours), its distance from the defect in Å, C_Q in MHz in the perfect film in r²SCAN, the same here in r²SCAN, LAK and HSE06, and η here in r²SCAN", "rows": ["O 121 (InGa2) 2.32 5.84 5.37 5.00 5.58 0.20", "O 117 (InGaZn) 2.42 5.25 5.33 4.99 5.49 0.18", "O 88 (InGaZn2) 2.49 -3.24 -3.03 -2.95 -3.09 0.81", "Zn 50 (5 O) 2.51 40.3 27.9 28.4 27.8 0.41", "O 89 (In2Zn2) 2.67 -3.34 -2.87 -2.77 -3.04 0.75", "Zn 70 (5 O) 2.69 10.7 -16.8 -17.3 -17.5 0.73", "Zn 55 (5 O) 2.77 -31.2 -33.7 -34.4 -35.0 0.20", "O 154 (In2Zn2) 2.95 3.11 3.28 3.04 3.43 0.28", "Ga 47 (4 O) 2.97 11.0 14.0 13.9 14.4 0.50", "Zn 54 (4 O) 2.98 -14.9 -14.4 -14.6 -15.1 0.66", "O 162 (InGaZn2) 2.99 1.94 -2.43 -2.39 -2.47 0.86", "Ga 37 (4 O) 3.00 21.0 22.3 22.3 23.3 0.65", "In 22 (6 O) 3.15 92 -90 -89 -95 0.48", "O 119 (InGaZn2) 3.21 -2.71 -3.18 -3.03 -3.33 0.39", "In 14 (5 O) 3.24 306 343 341 362 0.35", "O 109 (InZn3) 3.26 2.55 1.73 1.64 1.81 0.80", "O 146 (InGaZn) 3.71 5.49 5.62 5.26 5.80 0.64", "O 123 (InGa2) 3.90 5.50 5.63 5.22 5.90 0.34"]}, "run_times": ["r²SCAN ground state, with core levels and field gradients, in VASP, 2 runs (168 to 169 atoms): 440 to 1,059 s each on 16 vCPUs (AMD EPYC).", "LAK ground state, with core levels and field gradients, in VASP (169 atoms): 620 s on 16 vCPUs (AMD EPYC).", "HSE06 ground state, with core levels and field gradients, in VASP (169 atoms): 4,016 s on 16 vCPUs (AMD EPYC)."]}